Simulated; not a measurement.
{"formula": "Mn5Sn7", "space_group": "I4mm", "property": "magnetic ground state among collinear orders", "method": {"name": "r²SCAN", "program": "dft", "known_error": "On metals of V to Ni other than oxides and halides in our tests, it told rightly whether a magnet has a net moment or is an antiferromagnet in 82 of 96, made strong magnets' net moments 14% too large on average, and gave moments to 13 of 22 that have no magnetic order. Its competing phases and elements may have used any of our builds. Put on one zero, their energies agreed within 0.13 meV per atom in nine of ten, but about one magnetic run in fifty ended in another state."}, "notes": ["The moments are spins alone, and a site's is that within a sphere whose radius is about 0.4 of its atom's shortest bond.", "A label such as Mn1 counts that element's sites, in the structure's order.", "The values with spin–orbit coupling rest on a further run, with no atom moved and the spins started along c. All the others leave it out.", "Moments that are too large can reverse the polarisation's sign, as they do in iron.", "r²SCAN puts grey tin, the reference for Sn, about 0.1 eV per atom too far below white tin, the metal (against the real difference in Mehl et al., arXiv:2010.07168). So a metal's formation energy can be about 0.1 eV too high for each Sn atom, as our fit to measured intermetallics also finds, with a wide scatter. That changes its energy above the hull only where elemental Sn is a competing phase.", "In our tests r²SCAN made most magnetic metals' net moments too large, a few by over half. A weak moment can be several times too large, and even a large one may not be real.", "r²SCAN's large moments on Mn made several metals' volumes over 5% too large in our tests."], "caution": "Some of these results are doubtful; see the notes after them.", "values": {"magnetic_order": "ferrimagnetic", "kind_of_order_is_decided_in_this_method": false, "net_moment_μB_per_formula_unit": 10.94, "magnetisation_T": 0.5, "site_moments_μB": {"Mn1": -3.32, "Mn2": 3.65, "Sn1": -0.09, "Sn2": -0.07}, "spin_polarisation_at_fermi_level_percent": -17, "with_spin_orbit": {"sizes_of_spin_moments_μB": {"Mn": {"from": 3.31, "to": 3.66}}, "net_spin_moment_μB_per_formula_unit": 10.96}, "without_it_on_the_same_k_points": {"sizes_of_spin_moments_μB": {"Mn": {"from": 3.31, "to": 3.66}}, "net_spin_moment_μB_per_formula_unit": 10.96}, "list_of_orders": [{"order": "the ground state's order (spins opposed in all of the Mn1–Mn2 pairs at 2.74 Å and none of the Mn2–Mn2 pairs at 4.78 Å)", "energy_meV_per_magnetic_atom": -46}, {"order": "spins opposed in half of the Mn1–Mn2 pairs at 2.74 Å and all of the Mn2–Mn2 pairs at 4.78 Å", "energy_meV_per_magnetic_atom": -45}, {"order": "spins opposed in none of the Mn1–Mn2 pairs at 2.74 Å and all of the Mn2–Mn2 pairs at 4.78 Å", "energy_meV_per_magnetic_atom": -24}, {"order": "parallel spins", "energy_meV_per_magnetic_atom": 0}]}, "structure": {"cell": {"a": 8.767, "c": 6.633}, "sites": [["Mn", "2a", 0, 0, 0], ["Mn", "8d", 0.2267, 0, 0.2991], ["Sn", "2a", 0, 0, 0.5994], ["Sn", "4b", 0, 0.5, 0.043], ["Sn", "8c", 0.2157, 0.2157, 0.9664]], "relaxed_in": "r²SCAN", "starting_structure": "a calculated one from the Alexandria database"}, "ground_state": {"method": "r²SCAN", "program": "dft", "energy_above_hull_meV_per_atom": 79}, "notes_on_the_results": {"notes": ["By their coarse meshes of k-points, the list's energies can be several meV off.", "The polarisation is averaged over about 0.1 eV, and is negative since it favours the minority spin.", "The magnetic order is undecided, since the lowest states are too close to rank with confidence. One of them has a net moment of 3.5 μB per formula unit, and the values are for another. Spins are opposed in all of the Mn1–Mn2 pairs at 2.81 Å and in none of the Mn2–Mn2 pairs at 2.81 Å.", "This is the lowest state found from 12 collinear starts. The list's distances and energies, per Mn, are from rougher runs with fewer k-points, on the structure relaxed from parallel spins. With the two compared states relaxed and with the full k-points, this state lies 59 meV per Mn below parallel spins. The list leaves out further states, from −11.0 up.", "By our own fit to the orders' energies, the couplings compete. So a non-collinear order, which this search leaves out, may be lower."]}}